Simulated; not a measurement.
{"formula": "Mg3In2S6", "space_group": "R3", "property": "electric field gradients and quadrupole couplings", "method": {"name": "r²SCAN+rVV10", "program": "dft", "known_error": "In our tests on 74 crystals, 83 quadrupole couplings of various elements lay typically 10% from the measured ones, and within 25% four times in five, though small ones can be far off."}, "notes": ["The gradients are for atoms at rest. Vzz is the tensor's principal value of largest size. A coupling is the size of eQVzz/h, for the isotope's tabulated quadrupole moment Q (Stone, IAEA, INDC(NDS)-0833, 2021). A site's number counts its element's sites in the structure's order.", "Spin–orbit coupling is left out, which can move the gradients at and beside In. In our tests it moved some heavy elements' by next to nothing, and Bi's in Bi₂Se₃ by over half.", "The remaining notes are on the crystal's structure and ground state.", "The gap in r²SCAN+rVV10 is typically 20 to 30% too narrow, by our tests."], "structure": {"cell": {"a": 6.942, "c": 19.256}, "sites": [["Mg", "9b", 0.0017, 0.321, 0], ["In", "3a", 0, 0, 0.1631], ["In", "3a", 0, 0, 0.5002], ["S", "3a", 0, 0, 0.294], ["S", "3a", 0, 0, 0.6294], ["S", "3a", 0, 0, 0.9594], ["S", "9b", 0.0149, 0.3456, 0.4613]], "relaxed_in": "r²SCAN+rVV10", "starting_structure": "a calculated one, made by putting other elements into a structure from the Materials Project or the Crystallography Open Database and relaxing it with the learned potential PET-OMat"}, "values": {"sites": {"Mg": {"Vzz_1e21_V_per_m2": -1.22, "asymmetry": 0.13, "isotope": "25Mg", "quadrupole_coupling_size_MHz": 5.87, "highest_NQR_line_MHz": 1.76}, "In1": {"Vzz_1e21_V_per_m2": 5.31, "asymmetry": 0.0, "Vzz_axis": "along c (towards a neighbouring S)", "isotope": "115In", "quadrupole_coupling_size_MHz": 99.2, "highest_NQR_line_MHz": 16.5}, "In2": {"Vzz_1e21_V_per_m2": 2.1, "asymmetry": 0.0, "Vzz_axis": "along c (towards a neighbouring S)", "isotope": "115In", "quadrupole_coupling_size_MHz": 39.2, "highest_NQR_line_MHz": 6.53}, "S1": {"Vzz_1e21_V_per_m2": 6.65, "asymmetry": 0.0, "isotope": "33S", "quadrupole_coupling_size_MHz": 11.2, "highest_NQR_line_MHz": 5.58}, "S2": {"Vzz_1e21_V_per_m2": 6.81, "asymmetry": 0.0, "isotope": "33S", "quadrupole_coupling_size_MHz": 11.4, "highest_NQR_line_MHz": 5.71}, "S3": {"Vzz_1e21_V_per_m2": -2.71, "asymmetry": 0.0, "isotope": "33S", "quadrupole_coupling_size_MHz": 4.54, "highest_NQR_line_MHz": 2.27}, "S4": {"Vzz_1e21_V_per_m2": -9.95, "asymmetry": 0.69, "isotope": "33S", "quadrupole_coupling_size_MHz": 16.7, "highest_NQR_line_MHz": 8.99}}}, "ground_state": {"method": "r²SCAN+rVV10", "program": "dft", "energy_above_hull_meV_per_atom": 78, "magnetic_order": "none"}, "notes_on_the_results": {"notes": ["By Löwdin's projections, In1's p orbital along the axis of Vzz holds 0.52 electrons, and the two across it 0.51 each on average; In2's p orbital along the axis of Vzz holds 0.53 electrons, and the two across it 0.51 each on average. These counts move charge from anions to cations, so they compare only between sites with like neighbours, and to about 0.03 electron. In our tests an imbalance of under 0.2 electron followed the gradient poorly."]}, "run_times": {"this_property": ["r²SCAN+rVV10 single point with electric field gradients (11 atoms, 162 k-points): 29 s on 4 vCPUs (AMD EPYC).", "r²SCAN+rVV10 single point (11 atoms, 162 k-points): 33 s on 4 vCPUs (AMD EPYC).", "Together these used 4.1 vCPU-minutes."]}}